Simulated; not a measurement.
{"formula": "C3H5KO4", "space_group": "P2_1/c", "property": "Bader charges", "method": {"name": "r²SCAN+rVV10, with Bader's analysis of the density", "program": "our DFT code", "known_error": "In our tests on over 100 crystals, our DFT code's and VASP's mean charges of an element differed by 0.01 e in the median, and by about 0.3 e at most, in perchlorates, where our DFT code's match a calculation with all the electrons."}, "notes": ["Sites are numbered by element in the order of the structure's list, and are given only where an element's atoms differ by 0.05 e or more.", "A Bader charge is not an oxidation state: in a salt it's usually smaller, and in an alloy it also counts how the atoms share the space.", "Our own script averages the atoms' charges, and gives any maximum of the density on a bond between two like atoms of a non-metal or metalloid to those atoms.", "The remaining notes are on the crystal's structure and ground state.", "The gap in r²SCAN+rVV10 is typically 20 to 30% too narrow, by our tests."], "caution": "The crystal's structure or ground state is in some doubt; see the notes after the results.", "structure": {"cell": {"a": 4.683, "b": 10.43, "c": 10.642, "beta": 105.01}, "sites": [["K", "4e", 0.2084, 0.0076, 0.3542], ["H", "4e", 0.0549, 0.2315, 0.7767], ["H", "4e", 0.1814, 0.04, 0.9742], ["H", "4e", 0.2641, 0.7415, 0.0785], ["H", "4e", 0.376, 0.079, 0.856], ["H", "4e", 0.3699, 0.6461, 0.4156], ["C", "4e", 0.2538, 0.1187, 0.9223], ["C", "4e", 0.2847, 0.2311, 0.6072], ["C", "4e", 0.4591, 0.2057, 0.0209], ["O", "4e", 0.0033, 0.6836, 0.6512], ["O", "4e", 0.1657, 0.1919, 0.1704], ["O", "4e", 0.2693, 0.1114, 0.6097], ["O", "4e", 0.4075, 0.6987, 0.0397]], "relaxed_in": "r²SCAN+rVV10", "starting_structure": "a measured one from the Crystallography Open Database"}, "values": {"mean_charges_e": {"K": 0.89, "H": 0.27, "C": 0.92, "O": -1.25}, "charges_of_unlike_sites_e": {"H1": 0.64, "H2": 0.03, "H3": 0.62, "H4": 0.03, "H5": 0.05, "C1": 0.5, "C2": 1.74, "C3": 0.51, "O1": -1.22, "O2": -1.29, "O3": -1.3, "O4": -1.2}, "mean_basin_volumes_Å3": {"K": 19.5, "H": 4.4, "C": 6.0, "O": 16.0}}, "ground_state": {"method": "r²SCAN+rVV10", "program": "our DFT code", "energy_above_hull_meV_per_atom": 143, "magnetic_order": "none"}, "notes_on_the_results": {"notes": ["The remaining notes are on the crystal's structure and ground state.", "Its volume ends 5% smaller than in the measured structure from which it began."]}, "run_times": {"this_property": ["Our DFT code, r²SCAN+rVV10 single point with Bader charges (52 atoms, 84 k-points): 26 s on 16 vCPUs (AMD EPYC)."]}}